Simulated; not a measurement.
{"compound": "C3H6NSb", "formula": "C3H6NSb", "g_per_mol": 177.8, "smiles": "[CH3][Sb]([CH3])[C]#N", "crystal": "The start is a measured structure (at 173 K, Britton et al., 2002, doi:10.1107/S0108270102006030; COD 2012681). As it's used here, it's in C2/c and is made of molecules, with 4 C3H6NSb in a primitive cell.", "method": "Plane-wave PAW DFT in VASP 6.6.1, at 520 eV, without spin–orbit coupling. rev-vdW-DF2 relaxed the crystal, with its cell and in its starting symmetry unless a mode at Γ proved clearly unstable, and the free molecule. r²SCAN-D4, r²SCAN+rVV10 and, in all but the dearest crystals, PBE0-D4 are single points on those structures. The compound is taken to stay this crystal and to evaporate whole: melting, other crystal forms, the loss of a ligand and decomposition weren't calculated, so a value doesn't show that it can be sublimed. Each molecule is in a cube that keeps it over 9 Å from its images, with a dipole correction. The crystal's k-mesh is 3×3×1 for its energies, in a primitive cell of 6.1×6.3×16.1 Å. PBE0's exact exchange is cut off at 7 Å in both phases. No larger or smaller molecule was tried in the vapour. Every method shares rev-vdW-DF2's harmonic vibrations. The crystal has no thermal expansion or disorder, which overstates the entropy of sublimation and the pressure. The gas is ideal, with one conformer and any mirror image. Above its melting point the real pressure is the liquid's, which is lower. The vibrations come from finite differences, of 0.007 Å in the gas and 0.007 Å in the crystal, in a cell of 132 atoms at one k-point, with Phonopy and no dipole–dipole correction. Imaginary modes count as real, and none as under 8 cm⁻¹. By our own approximation, each group that can turn has a weak further spring, so that its entropy tends to a free rotor's and doesn't grow without limit.", "known_errors": ["In a check against measurements, rev-vdW-DF2 met our marks for enthalpies and temperatures, but missed our mark for changes between like compounds. They're mostly halides, carbonyls, cyclopentadienyls and β-diketonates, with no amide or alkoxide. Some vibrations, single points and gases' shapes were redone after its first scores.", "On 69 measured crystals the enthalpy's mean error was 13% in rev-vdW-DF2, 13% in r²SCAN-D4, 19% in r²SCAN+rVV10 and 11% in PBE0-D4, with biases of +8%, +3%, +17% and +3%. Part of that is the measurements', as two of one compound differ by 13% on average, in the 39 that have several. In rev-vdW-DF2 the change between 92 like pairs was off by 14 kJ/mol (81% of its mean size), with the right sign in 40 of the 53 changes of 10 kJ/mol or more.", "On 29, the kelvins at which a measured pressure is reached were off by 8%, 12%, 8% and 12%, in that order of methods, and the pressures by a mean 1.0, 1.6, 1.0 and 1.7 powers of ten. For the 16 metal-organics, hypothetical packings included, log10 of the calculated pressure over the measured one averaged +1.2, +1.9, +0.1 and +2.4, and 9 M(acac)3's entropies of sublimation were 12 to 20% too high, which r²SCAN+rVV10's high enthalpies offset.", "Hypothetical packings were off by 24% in 25 enthalpies and 15% in 6 temperatures, in rev-vdW-DF2. The worst temperature, ZrBr4's, was off by -44%.", "A second DFT program, our DFT code, repeated 44 early crystals' static energies on the same structures. It differed by a mean 1.5% in r²SCAN+rVV10, but was always lower in rev-vdW-DF2: by 4 to 7% for compounds with carbon, and by up to 18% for halides.", "In small crystals, 680 eV (six tested) or finer grids (five) moved the static energies by 0.6% at most. Another 3 Å on the least vacuum and the mesh's least repeat (eleven) moved them by up to 0.3%, or 2% in SbI3. A larger cell for the vibrations moved six crystals' entropies by up to 1.6%, and their lowest optical modes by up to 7%, but in 39 whose first cell had forces of over 0.04 eV/Å it moved the entropy by up to 6%, and in 17 of those a low mode by 10 to 58%. ", "For a random 30 early molecules of over 35 atoms, a longer search of the gas's shapes, from another seed, gained at most 0.6 kJ/mol (0.3% of the static energy). "], "spin": {"net_unpaired_electrons": "0", "about": "No other spin of the crystal's own molecule was calculated."}, "sublimation": [{"change": "C3H6NSb, crystal → C3H6NSb, gas", "static_energy_kJ_per_mol": {"rev-vdW-DF2": 88.5, "r²SCAN-D4": 83.8, "r²SCAN+rVV10": 89.8, "PBE0-D4": 87.4, "range": "6.0 kJ/mol, 7% of their mean size"}, "enthalpy_at_298_K_kJ_per_mol": {"rev-vdW-DF2": 84.0, "r²SCAN-D4": 79.3, "r²SCAN+rVV10": 85.3, "PBE0-D4": 82.9, "range": "6.0 kJ/mol, 7% of their mean size"}, "entropy_at_298_K_and_1_bar_J_per_mol_K": 186, "zero_point_change_kJ_per_mol": -2.6}], "vapour_pressure_over_the_crystal": {"°C": [25, 75, 125], "log10_Pa": {"rev-vdW-DF2": [0.0], "r²SCAN-D4": [0.8, 2.8, 4.3], "r²SCAN+rVV10": [-0.2, 1.9, 3.5], "PBE0-D4": [0.2, 2.3, 3.8]}, "K_at_which_it_is_133_Pa_(1_Torr)": {"rev-vdW-DF2": 349, "r²SCAN-D4": 329, "r²SCAN+rVV10": 354, "PBE0-D4": 344, "range": "25 K, 7% of their mean size"}}, "parts_of_the_first_static_energy_kJ_per_mol": {"parting_the_rigid_molecules_in_rev-vdW-DF2": 97.5, "their_relaxing_in_the_gas_in_rev-vdW-DF2": -9.0, "the_D4_term_of_r²SCAN-D4": 30.3, "the_D4_term_of_PBE0-D4": 59.3}, "in_rev-vdW-DF2": {"mean_bonds_Å": {"measured": {"Sb–C": 2.185}, "relaxed_crystal": {"Sb–C": 2.205}, "gas": {"Sb–C": 2.169}}, "crystal": {"density_g_per_cm3": 2.245, "short_contacts_between_molecules_Å": {"Sb···N": 2.7, "Sb···Sb": 3.75, "Sb···C": 3.86}, "lowest_optical_modes_at_Γ_cm-1": "21 23 31 31 38 41 49 49 54 68 74 75", "space_group": "C2/c", "hall_symbol": "-C 2yc", "cell_Å_and_degrees": [10.949, 6.087, 16.645, 90.0, 108.474, 90.0], "fractional_sites": "Sb 0.6516 0.6620 0.5682; N 0.6540 0.2216 0.5863; C 0.6550 0.0296 0.5829; C 0.8261 0.6383 0.6772; C 0.0213 0.1489 0.6435; H 0.8180 0.4849 0.7098; H 0.9112 0.6320 0.6559; H 0.8322 0.7790 0.7195; H 0.0633 0.2405 0.7027; H 0.0099 0.9752 0.6572; H 0.9278 0.2187 0.6070"}, "gas": {"C3H6NSb": {"search": "The learned potential OrbMol-v2 relaxed 16 shaken starts, with any groups turned, and no other isomer tried. DFT relaxed the shape that it has in the crystal's start, and the potential's lowest. They ended within 0.3 kJ/mol.", "dipole_D": 4.85, "symmetry_within_0.3_Å": {"symmetry_number": 1}, "lowest_modes_cm-1": "95 111 115 116 174 290 306 395 498 500 708 756", "structure_Å": "Sb 0.325 -0.083 0.320; N -2.078 -1.388 -1.549; C -1.239 -0.891 -0.907; C 1.214 0.995 -1.354; C -0.913 1.593 0.963; H 1.968 1.684 -0.951; H 1.698 0.279 -2.030; H 0.436 1.553 -1.888; H -1.378 2.064 0.089; H -0.266 2.312 1.482; H -1.683 1.230 1.654"}}}, "run_times": ["r²SCAN single point on a molecule, to choose its spin, in VASP (11 atoms): 42 s on 16 vCPUs (AMD EPYC).", "rev-vdW-DF2 relaxation of a crystal and its cell in VASP (44 atoms): 246 s on 16 vCPUs (Intel Xeon).", "rev-vdW-DF2 force constants of a crystal by finite differences in VASP (132 atoms): 2,337 s on 16 vCPUs (Intel Xeon).", "phonons and free energies from the force constants, in Phonopy (44 atoms): 2 s on 4 vCPUs (Intel Xeon).", "single points on a crystal, up to r²SCAN+rVV10, in VASP (44 atoms): 125 s on 16 vCPUs (Intel Xeon).", "single points on a crystal, up to PBE0, in VASP (44 atoms): 916 s on 16 vCPUs (AMD EPYC).", "rev-vdW-DF2 single point on a molecule in its crystal's shape, in VASP (11 atoms): 82 s on 16 vCPUs (Intel Xeon).", "a search of a molecule's shapes, with the learned potential OrbMol-v2 (11 atoms): 16 s on 8 vCPUs (AMD EPYC).", "rev-vdW-DF2 relaxation of a molecule in VASP, 2 runs (11 atoms): 160 to 193 s each on 16 vCPUs (AMD EPYC).", "rev-vdW-DF2 force constants of a molecule by finite differences in VASP (11 atoms): 965 s on 16 vCPUs (AMD EPYC).", "single points on a molecule, up to r²SCAN+rVV10, in VASP (11 atoms): 137 s on 16 vCPUs (Intel Xeon).", "single points on a molecule, up to PBE0, in VASP (11 atoms): 82 s on 16 vCPUs (AMD EPYC)."]}